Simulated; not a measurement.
{"formula": "YbP5", "space_group": "P2_1", "property": "relaxed structure and formation energy", "method": {"name": "r²SCAN", "program": "dft", "known_error": "On compounds other than oxides and halides in our tests, it missed measured formation enthalpies by 0.06 eV per atom and volumes by 1.6% on average."}, "notes": ["The values with spin–orbit coupling rest on a further run, with no atom moved and the spins started along c. All the others leave it out.", "The hull is built from a list of measured and predicted phases of these elements, in the same method. Most of those were relaxed by a learned potential and then loosely by DFT, which in a few left the potential's cell as it was.", "A label such as Yb1 counts that element's sites, in the structure's order.", "The formation energy is relative to fcc Yb and black P (measured enthalpies usually start from red P or else from white P, which lies higher).", "r²SCAN binds trivalent Yb too weakly, by about 0.6 eV for each Yb atom beyond its usual error, and divalent YbCl₂ by 0.4, in our tests against measurement. It also puts Yb's filled 4f levels too high, which narrows the gap of a compound of divalent Yb or closes it.", "r²SCAN can give a metal moments that are too large, or that the real one lacks, and can choose the wrong order."], "caution": "Some of these results are doubtful; see the notes after them.", "values": {"formation_energy_eV_per_atom": -0.543, "energy_above_hull_meV_per_atom": 0, "cohesive_energy_eV_per_atom": 3.7, "band_gap_eV": 0.0, "states_at_fermi_level_per_eV_per_atom": 0.41, "unenhanced_sommerfeld_coefficient_mJ_per_K2_per_mol_of_atoms": 0.97, "density_g_per_cm3": 4.54, "volume_Å3_per_atom": 20.0, "magnetic_order": "ferrimagnetic", "kind_of_order_is_decided_in_this_method": false, "net_moment_μB_per_formula_unit": 0.01, "formation_energy_with_spin_orbit_eV_per_atom": -0.552, "band_gap_with_spin_orbit_eV": 0.0, "states_at_fermi_level_with_spin_orbit_per_eV_per_atom": 0.58, "dimensions_of_bonding": 3, "is_polar": true, "nearest_neighbours_Å": {"P–P": 2.17, "Yb–P": 2.88}, "neighbours": {"Yb1 and Yb2": "8 P at 2.88 to 3.04 Å [more P from 3.70 Å]", "P1, P4, P5 and P7": "3 P at 2.18 to 2.23 Å and 1 Yb at 2.93 to 2.99 Å", "P2, P3, P6, P8, P9 and P10": "2 P at 2.17 to 2.21 Å (100 to 104° apart) and 2 Yb at 2.88 to 3.04 Å"}, "lowest_mixture_of_other_formulas": [{"formula": "YbP7", "space_group": "P2_1/c", "share_of_atoms": 0.667, "formation_energy_eV_per_atom": -0.414, "structure_is_by_analogy": true}, {"formula": "YbP3", "space_group": "P-1", "share_of_atoms": 0.333, "formation_energy_eV_per_atom": -0.8, "structure_is_by_analogy": true}], "energy_above_that_mixture_meV_per_atom": 0}, "structure": {"cell": {"a": 5.397, "b": 16.865, "c": 5.402, "beta": 102.53}, "sites": [["Yb", "2a", 0.0955, 0, 0.0126], ["Yb", "2a", 0.3984, 0.2346, 0.9841], ["P", "2a", 0.1326, 0.8636, 0.3616], ["P", "2a", 0.1563, 0.1464, 0.3235], ["P", "2a", 0.1521, 0.7412, 0.2284], ["P", "2a", 0.2099, 0.676, 0.589], ["P", "2a", 0.275, 0.3741, 0.6386], ["P", "2a", 0.2833, 0.3753, 0.2378], ["P", "2a", 0.2895, 0.5623, 0.4106], ["P", "2a", 0.3154, 0.8743, 0.7615], ["P", "2a", 0.3432, 0.0902, 0.6776], ["P", "2a", 0.3589, 0.4969, 0.7712]], "relaxed_in": "r²SCAN", "before_relaxation": {"source": "a calculated one from the Materials Project", "space_group": "P2_1", "cell": {"a": 5.524, "b": 16.653, "c": 5.607, "beta": 103.54}, "sites": [["Yb", "2a", 0.078, 0, 0.0186], ["Yb", "2a", 0.3804, 0.2284, 0.9735], ["P", "2a", 0.1269, 0.8653, 0.3438], ["P", "2a", 0.1515, 0.1434, 0.3412], ["P", "2a", 0.1717, 0.7412, 0.2387], ["P", "2a", 0.2152, 0.6747, 0.5851], ["P", "2a", 0.2733, 0.3726, 0.6541], ["P", "2a", 0.2875, 0.3728, 0.262], ["P", "2a", 0.2909, 0.5581, 0.4277], ["P", "2a", 0.3338, 0.9086, 0.7087], ["P", "2a", 0.337, 0.0743, 0.6583], ["P", "2a", 0.3703, 0.4959, 0.7829]]}}, "notes_on_the_results": {"notes": ["DFT reaches this structure both by itself and after a learned potential has taken the relaxation's first steps. No distortion of lower symmetry was looked for, except any that an order of spins or orbitals brings, so the crystal may be unstable against one.", "The states at the Fermi level are averaged over about 0.1 eV. Its bands overlap so little that this average may be what gives it most of them, so they and the Sommerfeld coefficient are only rough.", "Another order lies about as low in the rougher runs, and the net moment is small, so the kind of order isn't decided.", "The crystal's relaxation moved far from the starting structure.", "Through its 8 P, each Yb shares an edge with 1 Yb, and corners with 4 Yb.", "Any gap is under 0.05 eV, as the valence and conduction bands touch or nearly do.", "Spin–orbit coupling's change in the states at the Fermi level is so large that it may come from a sharp peak in the density of states, and is then unreliable."]}, "run_times": {"relaxation_and_ground_state": ["The learned potential PET-MAD, first guess at the structure, which DFT may not use (24 atoms): 13 s on 4 vCPUs (Intel Xeon).", "r²SCAN single point, 4 runs (24 atoms): from 84 s (96 k-points, light settings) to 23 min (96 k-points, spin-polarised, light settings) on 4 vCPUs (Intel Xeon), summing to 40 min.", "r²SCAN single point, 17 runs (spin-polarised): from 77 s to 12 min (both of those: 24 atoms, 96 k-points, light settings) on 16 vCPUs, summing to 1.8 h.", "r²SCAN single point, 5 runs (48 atoms, spin-polarised): from 13 min (48 k-points, light settings) to 25 min (108 k-points) on 32 vCPUs, summing to 86 min.", "r²SCAN relaxation, 2 runs (24 atoms, spin-polarised): 2.1 min (96 k-points, 9 steps) and 4.6 min (30 k-points, 10 steps) on one H100 GPU.", "r²SCAN relaxation, with its SCF unconverged (24 atoms, 30 k-points, spin-polarised): 9.8 min on 4 vCPUs (Intel Xeon 6975P-C).", "r²SCAN single point, with its SCF unconverged, 3 runs (48 atoms, spin-polarised): from 11 min (48 k-points, light settings) to 25 min (108 k-points) on 16 vCPUs (AMD EPYC), summing to 48 min.", "r²SCAN single point with band energies (24 atoms, 216 k-points, bands at 172 k-points, spin-polarised): 9.6 min on 16 vCPUs (AMD EPYC).", "r²SCAN single point with density of states (24 atoms, 42 k-points, 336-point k-mesh for the density of states, spin-polarised): 3.9 min on 16 vCPUs (AMD EPYC).", "r²SCAN+SOC single point with density of states (24 atoms, 42 k-points, 336-point k-mesh for the density of states): 46 min on 16 vCPUs (AMD EPYC).", "Together these used 107 vCPU-hours and 6.7 min of an H100."]}}